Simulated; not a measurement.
{"formula": "WFe14Si", "space_group": "Cmmm", "property": "magnetocrystalline anisotropy and orbital moments", "method": {"name": "r²SCAN with spin–orbit coupling, in the projected form, by second variation, summed by tetrahedra, without the spins' canting", "program": "dft", "known_error": "On 20 ferromagnetic metals in our tests, given their measured structures and orders, it had the measured easy direction for 16 and the anisotropy constant within a factor of two for 10, but another order can reverse its sign. r²SCAN has no unique form for spins that can tilt. On 60 random magnets with small cells, in the DFT code but with smearing, older PAW data and coarser k-meshes, the spin–orbit part in its multicollinear form, which we trust less, differed from the projected form's by a median of 21%, and had the other sign for 6."}, "notes": ["The anisotropy field is 2K/M, the magnetic hardness is √(K/μ₀M²), and the bound on the energy product is for a coercivity as large as that field.", "With so heavy an element, second variation can be a third off a self-consistent result.", "The anisotropy is for 0 K, and includes the dipolar energy. We haven't tested the orbital moments against measurements.", "An element's sites are numbered as they come in the structure.", "The remaining notes are on the crystal's structure and ground state.", "r²SCAN puts the magnetic metals Cr, Fe and Co too low in energy beside many of their compounds, so one that has been made can seem unstable, most of all where that element is among its competing phases.", "r²SCAN can give a metal moments that are too large, or that the real one lacks, and can choose the wrong order."], "structure": {"cell": {"a": 5.773, "b": 8.104, "c": 8.102}, "sites": [["W", "2a", 0, 0, 0], ["Fe", "2c", 0.5, 0, 0.5], ["Fe", "2d", 0, 0, 0.5], ["Fe", "4e", 0.25, 0.25, 0], ["Fe", "4f", 0.25, 0.25, 0.5], ["Fe", "8n", 0, 0.2523, 0.2486], ["Fe", "8o", 0.2517, 0, 0.2547], ["Si", "2b", 0.5, 0, 0]], "relaxed_in": "r²SCAN", "starting_structure": "a calculated one from the Alexandria database"}, "values": {"anisotropy_constant_MJ_per_m3": 0.48, "anisotropy_energy_meV_per_magnetic_atom": 0.04, "easy_axis": "b", "hard_axis": "a", "direction_is_clear_of_the_k_point_error": true, "anisotropy_field_T": 0.57, "magnetic_hardness_parameter": 0.37, "bound_on_the_energy_product_kJ_per_m3": 694, "spin_magnetisation_T": 2.1, "orbital_moments_μB": {"spins along b": {"W": 0.03, "Fe1": 0.055, "Fe2": 0.05, "Fe3": 0.049, "Fe4": 0.05, "Fe5": 0.05, "Fe6": 0.063, "Si": 0.003}, "spins along c": {"W": 0.065, "Fe1": 0.05, "Fe2": 0.049, "Fe3": 0.072, "Fe4": 0.053, "Fe5": 0.052, "Fe6": 0.052, "Si": -0.003}}}, "ground_state": {"method": "r²SCAN", "program": "dft", "energy_above_hull_meV_per_atom": 57, "magnetic_order": "ferrimagnetic"}, "notes_on_the_results": {"notes": ["Spin–orbit coupling is added to the collinear state by second variation. In r²SCAN the spin moments within atomic spheres are W −0.53, Fe1 2.79, Fe2 2.70, Fe3 2.27, Fe4 2.79, Fe5 2.75, Fe6 2.54, Si −0.10 μB. The magnetic atoms are taken to be those of Fe1, Fe2, Fe3, Fe4, Fe5 and Fe6.", "The easiest direction is b. Spins along c cost 0.040 meV per magnetic atom more, and along a, the hardest, 0.399. The barrier between the first two is K = 0.48 MJ/m³, to within about 0.02 from the k-points and how they are summed.", "In meV per magnetic atom, the energy along c less that along b is made of +0.0301 from spin–orbit coupling in second variation with smearing, +0.0014 from removing the smearing and +0.0088 from the dipolar fields between the atoms (without a sample's shape). Half the change in each element's spin–orbit energy is W +0.0160, Fe +0.0050, Si +0.0010. That splits what two elements cause together equally between them, and would add up to the first part if second order were exact.", "Orbital moments are means over a site's atoms, projected on orthogonalised (Löwdin) atomic orbitals, in second variation, and positive where parallel to the atom's spin.", "The dipolar part is summed over the spin density of the run without spin–orbit coupling. It leaves out each atom's field on itself, taking an atom to be all the points that lie nearest to it. With touching spheres as the atoms, it would be +0.0089 meV per magnetic atom, in place of +0.0088.", "In its projected form, r²SCAN sees the spin density only along the direction that is being tested, so a tilt of the spins away from that direction has no exchange field. Symmetry lets the spins cant when they lie along some of these directions. The projected form leaves out the energy of that canting, which can exceed the whole anisotropy, and reverse its sign.", "The finest k-mesh has 6,912 points. The directions' energies are summed on it by tetrahedra, which have no smearing but converge more slowly with the k-mesh. The density, the spin and orbital moments and the elements' shares have a Gaussian smearing of 0.1 eV. The PAW data and the cutoff, of 561 eV, are the defaults of the DFT code."]}, "run_times": {"this_property": ["r²SCAN single point (16 atoms, 256 k-points, spin-polarised): 42 s on 8 vCPUs (Intel Xeon).", "NumPy and SciPy, dipolar sum over the spin density: 8 s on 8 vCPUs (Intel Xeon).", "r²SCAN single point with force-theorem magnetic anisotropy, continued from the converged state, 2 runs (16 atoms, 256 k-points, spin-polarised): 7.3 min (2,048-point k-mesh for the non-self-consistent bands) and 15 min (6,912-point k-mesh for the non-self-consistent bands) on 8 vCPUs (Intel Xeon).", "Together these used 3.1 vCPU-hours."]}}